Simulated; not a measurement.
{"formula": "LiCl", "space_group": "Fm-3m", "property": "the electronic and static permittivities, Born charges and optical vibrations at Γ", "method": {"name": "the dielectric response, starting from the crystal as relaxed in r²SCAN0", "program": "our DFT code", "run_in": "r²SCAN0", "as_run": ["Our DFT code calculated the response to a field and the vibrations at Γ by perturbation theory in r²SCAN0, for the relaxed crystal."], "by_quantity": ["birefringence: r²SCAN0, of the electrons alone, at long wavelengths; in size", "refractive index: r²SCAN0, of the electrons alone, at long wavelengths"], "in_general": "Perturbation theory gives the electronic permittivity and, except in most magnets, the Born charges. Where it can't take the ground state's functional, another stands in. Harmonic vibrations give the ions' part. Against measurements, r²SCAN's electronic permittivity was typically 5% off (HSE06's 2%), at worst 31% high or 66% low, and the top frequency 3%. Across 120 crystals, r²SCAN's static permittivity was typically 4% off below 20, and 21% above. Our DFT code gives the electrons' response and force constants. A repeat uses VASP. Our own scripts take slopes where runs give only forces or Berry phases, impose symmetry and sum rules, find the modes, and apply Gonze and Lee's formulas."}, "notes": ["Our DFT code calculated the response to a field and the vibrations at Γ by perturbation theory in r²SCAN0, for the relaxed crystal."], "values": {"electronic_permittivity": 2.76, "static_permittivity": 12.1, "refractive_index": 1.663, "birefringence": 0, "lowest_optical_vibration_at_Γ_in_cm⁻¹": 194, "highest_vibration_at_Γ_without_the_longitudinal_shift_in_cm⁻¹": 194, "highest_vibration_at_Γ_with_the_longitudinal_shift_in_cm⁻¹": 407}, "structure": {"cell": {"a": 5.093}, "sites": [["Li", "4a", 0, 0, 0], ["Cl", "4b", 0.5, 0.5, 0.5]], "relaxed_in": "r²SCAN0", "starting_structure": "a measured one from the Crystallography Open Database"}, "notes_on_the_results": {"notes": ["Electronic permittivity ε∞, with the ions held: 2.76. Well below the gap and above the vibrations, the mean gives a refractive index of 1.663.", "Born charges in e, as means over directions: Li +1.17, Cl −1.17.", "Static permittivity, with the ions free and the cell held: 12.1. The ions' part comes from the vibration at 194 cm⁻¹, whose kinetic energy is 84% Li and 16% Cl.", "Optical vibrations at Γ, without the longitudinal shift, in cm⁻¹: 194* (×3). Those marked * are infrared-active. With the field that a long polar wave brings, the highest frequency in any direction is 407 cm⁻¹."]}, "run_times": {"this_calculation": ["Our DFT code, r²SCAN0 DFPT Γ-point phonons with their ground state (2 atoms, 7×7×7 k-mesh): 1.9 min on 16 vCPUs (Intel Xeon).", "Our DFT code, r²SCAN0 single point (2 atoms, 4×4×4 k-mesh): 12 s on 16 vCPUs (Intel Xeon).", "Our DFT code, r²SCAN0 DFPT permittivity and Born charges with their ground state, 2 runs (2 atoms): 3 s (4×4×4 k-mesh) and 8 s (7×7×7 k-mesh) on 16 vCPUs (Intel Xeon).", "Together these used 37 vCPU-minutes."]}}